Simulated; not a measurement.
{"formula": "CuCrS2", "space_group": "R3m", "property": "surface energy and band edges", "of": {"face": "(1 0 -1 7)", "terminations": ["S, with CuCr at 0.41 Å beneath it as cut", "S, with CuCr at 0.30 Å beneath it as cut"]}, "method": {"name": "r²SCAN on a slab", "program": "dft"}, "notes": ["The slab's two sides differ, so its energy and stress are their means, and any pair of numbers is in the order of the terminations.", "The slab is bare and stoichiometric. A learned potential (PET-OMat) chose its cut.", "The remaining notes are on the crystal's structure and ground state.", "r²SCAN can choose the wrong magnetic order, or give one to a crystal that really has none."], "caution": "Some of these results are doubtful; see the notes after them.", "structure": {"cell": {"a": 3.512, "c": 18.345}, "sites": [["Cu", "3a", 0, 0, 0], ["Cr", "3a", 0, 0, 0.1466], ["S", "3a", 0, 0, 0.4007], ["S", "3a", 0, 0, 0.8807]], "relaxed_in": "r²SCAN", "starting_structure": "a measured one from the Crystallography Open Database", "slab": {"atoms": 72, "thickness_A": 17.9, "surface_cell": {"a": 3.51, "b": 18.74, "gamma": 90.0}}}, "values": {"mean_surface_energy_J_per_m2": null, "ionisation_energy_eV": null, "electron_affinity_eV": null}, "ground_state": {"method": "r²SCAN", "program": "dft", "energy_above_hull_meV_per_atom": 10, "magnetic_order": "antiferromagnetic"}, "notes_on_the_results": {"notes": ["As cut, the slab has an electric field inside, from a polar cut or from charge that passes between its sides, and it wasn't relaxed. Another termination of this face needn't have one. Such a field tilts a slab's levels, and makes its energy depend on its thickness. So its figures are unreliable, and none is given as a value.", "The cut breaks 9.1 Cu–S (2.19 to 2.37 Å) and 6.1 Cr–S (2.38 to 2.50 Å) bonds per nm², besides 3.0 Cu–Cr (2.69 Å) contacts, for the two new faces together.", "The remaining notes are on the crystal's structure and ground state.", "Learned potentials relaxed some other structures of this formula and put them higher, and DFT didn't calculate them, so one may still be lower.", "Without a U, the gap in r²SCAN of a compound with moments on an open d shell can be several times too narrow."], "on_the_method": {"known_error": "None applies, since it gives no value."}}, "run_times": {"this_property": ["The learned potential PET-OMat, first guess at the structure, which DFT may not use (8 atoms): 8 s on 4 vCPUs (AMD EPYC).", "The learned potential PET-OMat, screening and relaxations of candidate slabs, 5 runs (at most 96 atoms): from 38 s (1 face) to 4.8 min (12 faces) on 16 vCPUs, summing to 10 min.", "r²SCAN single point, 26 runs (spin-polarised): from 17 s (8 atoms, 272 k-points) to 9.2 min (80 atoms, 45 k-points, cell with vacuum) on 16 vCPUs (AMD EPYC), summing to 71 min.", "r²SCAN single point, 4 runs (8 atoms, spin-polarised): from 27 s (224 k-points) to 37 s (300 k-points) on 4 vCPUs (AMD EPYC), summing to 2.1 min.", "r²SCAN relaxation in a fixed cell, 8 runs (spin-polarised, cell with vacuum): from 49 s (48 atoms, 8 k-points, 6 steps) to 7.2 min (72 atoms, 22 k-points, 7 steps) on 16 vCPUs (AMD EPYC), summing to 25 min.", "r²SCAN single point with band energies (72 atoms, 15 k-points, bands at 17 k-points, spin-polarised, cell with vacuum): 3.5 min on 16 vCPUs (AMD EPYC).", "r²SCAN single point with band energies, 2 runs (8 atoms, bands at 1 k-point, spin-polarised): 7 s (64 k-points) and 8 s (128 k-points) on 4 vCPUs (AMD EPYC).", "HSE06 single point with band energies (8 atoms, 64 k-points, bands at 4 k-points, spin-polarised): 29 s on 16 vCPUs (AMD EPYC).", "HSE06 single point, 3 runs (spin-polarised, cell with vacuum): from 5.9 min (48 atoms, 6 k-points) to 18 min (48 atoms, 12 k-points) on 16 vCPUs (AMD EPYC), summing to 38 min.", "Together these used 40 vCPU-hours.", "These runs were for 7 cuts of its faces together."]}}